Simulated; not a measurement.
{"formula": "ScB12", "space_group": "Fm-3m", "property": "core-level binding energy in X-ray photoemission", "of": {"line": "Sc 2p3/2"}, "method": {"name": "HSE06 without the valence electrons' spin–orbit coupling, with a core electron lifted to the Fermi level on one atom in a supercell of 104 atoms, and the valence electrons relaxed (ΔSCF)", "program": "dft", "known_error": "In our tests without moments, this calculation in HSE06 missed 25 measured lines of B to Ti by 0.45 eV on average, mostly on the low side."}, "notes": ["The energies are the calculation's own, with no measured line to set their scale. In the supercell, the DFT code's search for a lower state of the electrons was off. Satellites, vibrations and surfaces are left out."], "structure": {"cell": {"a": 7.4}, "sites": [["Sc", "4a", 0, 0, 0], ["B", "48i", 0.5, 0.1693, 0.1693]], "relaxed_in": "r²SCAN", "starting_structure": "a measured one from the Crystallography Open Database"}, "values": {"binding_energy_from_the_fermi_level_eV": 398.97, "counted_from": "the Fermi level"}, "ground_state": {"method": "r²SCAN", "program": "dft", "energy_above_hull_meV_per_atom": 0, "magnetic_order": "none"}, "notes_on_the_results": {"notes": ["The same calculation in plain r²SCAN gives 401.43 eV. Part of that difference is the core's own, and alike in all of the element's crystals.", "The energies include −0.06 eV, by which a finer search of the k-points moves their zero in the ground state's own functional."]}, "run_times": {"this_property": ["HSE06 single point (13 atoms, 6×6×6 k-mesh): 17 s on 16 vCPUs (AMD EPYC).", "HSE06 ΔSCF core-level binding energy from a ground state and a spin-polarised core-hole run (104 atoms, 3×3×3 k-mesh): 25 min on 16 vCPUs (AMD EPYC).", "r²SCAN single point (13 atoms, 6×6×6 k-mesh): 5 s on 4 vCPUs (AMD EPYC).", "r²SCAN ΔSCF core-level binding energy from a ground state and a spin-polarised core-hole run (104 atoms, 3×3×3 k-mesh): 33 s on 16 vCPUs (AMD EPYC).", "Together these used 6.9 vCPU-hours."]}}